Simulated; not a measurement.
{"formula": "Tl3YbS3", "space_group": "P2_1/m", "property": "magnetic ground state among collinear orders", "method": {"name": "r²SCAN+rVV10", "program": "dft", "known_error": "On compounds of Ce, Yb and the actinides in our tests, it told rightly whether a magnet has a net moment or is an antiferromagnet in 29 of 41, and gave moments to 30 of 43 that have no magnetic order. Its competing phases and elements may have used any of our builds. Put on one zero, their energies agreed within 0.13 meV per atom in nine of ten, but about one magnetic run in fifty ended in another state."}, "notes": ["The moments are spins alone, and a site's is that within a sphere whose radius is about 0.4 of its atom's shortest bond.", "The values with spin–orbit coupling rest on a further run, with no atom moved and the spins started along c. All the others leave it out.", "r²SCAN binds trivalent Yb too weakly, by about 0.6 eV for each Yb atom beyond its usual error, and divalent YbCl₂ by 0.4, in our tests against measurement. It also puts Yb's filled 4f levels too high, which narrows the gap of a compound of divalent Yb or closes it.", "Beside the open 4f shell of trivalent Ce, Eu or Yb, the gap in r²SCAN+rVV10 usually opens at the 4f levels, and was 4 to 8 times too narrow in our tests on five oxides."], "caution": "Some of these results are doubtful; see the notes after them.", "structure": {"cell": {"a": 8.409, "b": 3.998, "c": 11.589, "beta": 95.8}, "sites": [["Tl", "2e", 0.1097, 0.25, 0.3554], ["Tl", "2e", 0.1661, 0.25, 0.8591], ["Tl", "2e", 0.6618, 0.25, 0.8809], ["Yb", "2e", 0.6123, 0.25, 0.3831], ["S", "2e", 0.171, 0.25, 0.6063], ["S", "2e", 0.5867, 0.25, 0.1493], ["S", "2e", 0.6052, 0.25, 0.6161]], "relaxed_in": "r²SCAN+rVV10", "starting_structure": "a guess, made by putting other elements into another crystal's structure, and relaxing or resizing it with learned potentials"}, "values": {"magnetic_order": "antiferromagnetic", "kind_of_order_is_decided_in_this_method": true, "net_moment_μB_per_formula_unit": 0.0, "site_moments_μB": {"Yb": [0.73, -0.73]}, "with_spin_orbit": {"sizes_of_spin_moments_μB": {"Yb": 0.65}}, "without_it_on_the_same_k_points": {"sizes_of_spin_moments_μB": {"Yb": 0.73}}, "list_of_orders": [{"order": "the ground state's order (spins opposed in 3/4 of the Yb–Yb pairs at 4.00 Å, half at 7.11 Å and half at 9.11 Å)", "energy_meV_per_magnetic_atom": -16.2}, {"order": "spins opposed in half of the Yb–Yb pairs at 4.00 Å, none at 7.11 Å and none at 9.11 Å", "energy_meV_per_magnetic_atom": -9.8}, {"order": "spins opposed in half of the Yb–Yb pairs at 4.00 Å, all at 7.11 Å and none at 9.11 Å", "energy_meV_per_magnetic_atom": -8.5}, {"order": "spins opposed in half of the Yb–Yb pairs at 4.00 Å, all at 7.11 Å and all at 9.11 Å", "energy_meV_per_magnetic_atom": -7.7}, {"order": "parallel spins", "energy_meV_per_magnetic_atom": 0}]}, "ground_state": {"method": "r²SCAN+rVV10", "program": "dft", "energy_above_hull_meV_per_atom": 1}, "notes_on_the_results": {"notes": ["By their coarse meshes of k-points, the list's energies can be several meV off.", "Spins are opposed in 3/4 of the Yb–Yb pairs at 4.00 Å. The spins form alternating (012) layers, 3.3 Å apart.", "This is the lowest state found from ten collinear starts. The list's distances and energies, per Yb, are from rougher runs with fewer k-points, on the structure relaxed from parallel spins. With the two compared states relaxed and with the full k-points, this state lies 16.6 meV per Yb below parallel spins. The list leaves out further states, from −7.7 up.", "The ground state's band edges weren't searched for again with spin–orbit coupling, so its gap with that may be too wide."]}}